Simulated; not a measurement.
{"material": "amorphous Zr₀.₆Lu₀.₄O₁.₅₄N₀.₁₇ on 4H-SiC", "family": "amorphous insulators on GaN and silicon carbide", "design": {"channel": "4H-SiC", "host": "Zr", "guest": "Lu", "share": 0.4, "nitrogen": 0.1}, "what": "one periodic stack of amorphous Zr₀.₆Lu₀.₄O₁.₅₄N₀.₁₇ and 4H-SiC(0001), with two interfaces", "formula": "Lu14Zr21C120H24N8O63Si120", "method": "Quenched from the melt with the learned potential PET-MAD, and partly relaxed in r²SCAN with the channel's inner planes held. The barriers use this stack's line-up, HSE06 edges for the channel, and dielectric-dependent PBE0 edges for the vibrating glass. The channel is two mirrored halves, whose backs are capped with hydrogen and face each other across a gap.", "check_against_measurements": {"summary": "Barriers for holes were compared with 18 photoemission values from three groups, mostly of simple oxides on GaN. A change of insulator within one group's values was 0.63 eV off, against 1.03 eV for predicting no change, but among the metal oxides alone it was hardly better than predicting no change. Barriers for electrons failed the same check (1.6 eV off, no better than no change), and oxynitrides, the interface's own dipole and the other properties are unchecked.", "properties": {"barrier for holes": {"bar": "missed, with an error in a change of 0.63 eV, where 0.5 was allowed and predicting no change gives 1.03", "least_change_taken_as_resolved": "0.65 eV"}}, "failed": {"barrier for electrons": "an error in a change of 1.63 eV, against a bar of 0.50 and 1.60 for predicting no change"}}, "known_limit": "Against 12 measured cases on GaN and SiC, ten of this method's conduction edges were within about 0.8 eV, as often high as low. MgO's was about 3 eV too low, and that of an oxide of Al and Ti 1.5 eV too high. So a change in the barrier for electrons between insulators was no better than predicting none.", "caveats": ["By our own rule, a cell is partly crystallised if its cations' strongest Bragg peak is over half a perfect crystal's. Glassy ones have 0.15 to 0.4 of it, and some lie between.", "The hybrid's gaps of these glasses can miss those of real films by about 2 eV either way. Silica's is 9.9 eV against a measured 8.9 (Afanas'ev and Stesmans, 2000), and MgO's barriers on GaN are 2.3 eV for holes and 0.1 for electrons, against a measured 1.2 and 2.8 (Supardan and colleagues, 2019)."], "quench_ps": 13.8, "partly_crystallised": false, "strongest_bragg_peak_of_the_cations": 0.341, "barriers_ev": {"electrons": 0.159, "holes": 1.662}, "r2scan_gap_at_one_k_point_ev": 2.562, "largest_force_left_ev_angstrom": 0.08, "structure_from_learned_potential": {"lattice_angstrom": [[9.228, 5.328, 0.0], [-9.228, 5.328, 0.0], [0.0, 0.0, 44.589]], "sites_fractional": [["Si", 0.9967, 0.5001, 0.6133], ["Si", 0.1629, 0.8355, 0.6155], ["Si", 0.0009, 0.0133, 0.6154], ["Si", 0.173, 0.3428, 0.6134], ["Si", 0.33, 0.6721, 0.6136], ["Si", 0.3346, 0.1747, 0.6163], ["Si", 0.5045, 0.506, 0.6138], ["Si", 0.6624, 0.8347, 0.6158], ["Si", 0.5016, 0.0033, 0.6154], ["Si", 0.6663, 0.3341, 0.6155], ["Si", 0.8312, 0.6688, 0.6137], ["Si", 0.8331, 0.1708, 0.6131], ["C", 0.1631, 0.6697, 0.6001], ["C", 0.3325, 0.0037, 0.6028], ["C", 0.1696, 0.1735, 0.6004], ["C", 0.3374, 0.5081, 0.6002], ["C", 0.4984, 0.8365, 0.6005], ["C", 0.5016, 0.3365, 0.6008], ["C", 0.6676, 0.6722, 0.6002], ["C", 0.8301, 0.002, 0.601], ["C", 0.6661, 0.1694, 0.6003], ["C", 0.8309, 0.5011, 0.6003], ["C", 0.9991, 0.8404, 0.6016], ["C", 0.0018, 0.3358, 0.6], ["Si", 0.166, 0.6675, 0.5579], ["Si", 0.3331, 0.0007, 0.5591], ["Si", 0.1674, 0.1676, 0.5582], ["Si", 0.3342, 0.5014, 0.5579], ["Si", 0.4999, 0.8339, 0.5582], ["Si", 0.5003, 0.3336, 0.5584], ["Si", 0.6668, 0.6678, 0.558], ["Si", 0.8324, 0.9998, 0.5583], ["Si", 0.6662, 0.167, 0.5581], ["Si", 0.8324, 0.4998, 0.558], ["Si", 0.0, 0.8349, 0.5586], ["Si", 0.0003, 0.3335, 0.5577], ["C", 0.1667, 0.5, 0.5441], ["C", 0.3333, 0.8333, 0.5441], ["C", 0.1667, 1.0, 0.5441], ["C", 0.3333, 0.3333, 0.5441], ["C", 0.5, 0.6667, 0.5441], ["C", 0.5, 0.1667, 0.5441], ["C", 0.6667, 0.5, 0.5441], ["C", 0.8333, 0.8333, 0.5441], ["C", 0.6667, 1.0, 0.5441], ["C", 0.8333, 0.3333, 0.5441], ["C", 0.0, 0.6667, 0.5441], ["C", 0.0, 0.1667, 0.5441], ["Si", 0.1667, 0.5, 0.5017], ["Si", 0.3333, 0.8333, 0.5017], ["Si", 0.1667, 1.0, 0.5017], ["Si", 0.3333, 0.3333, 0.5017], ["Si", 0.5, 0.6667, 0.5017], ["Si", 0.5, 0.1667, 0.5017], ["Si", 0.6667, 0.5, 0.5017], ["Si", 0.8333, 0.8333, 0.5017], ["Si", 0.6667, 1.0, 0.5017], ["Si", 0.8333, 0.3333, 0.5017], ["Si", 0.0, 0.6667, 0.5017], ["Si", 0.0, 0.1667, 0.5017], ["C", 0.1667, 0.6667, 0.4875], ["C", 0.3333, 0.0, 0.4875], ["C", 0.1667, 0.1667, 0.4875], ["C", 0.3333, 0.5, 0.4875], ["C", 0.5, 0.8333, 0.4875], ["C", 0.5, 0.3333, 0.4875], ["C", 0.6667, 0.6667, 0.4875], ["C", 0.8333, 0.0, 0.4875], ["C", 0.6667, 0.1667, 0.4875], ["C", 0.8333, 0.5, 0.4875], ["C", 0.0, 0.8333, 0.4875], ["C", 0.0, 0.3333, 0.4875], ["Si", 0.1667, 0.6667, 0.4452], ["Si", 0.3333, 0.0, 0.4452], ["Si", 0.1667, 0.1667, 0.4452], ["Si", 0.3333, 0.5, 0.4452], ["Si", 0.5, 0.8333, 0.4452], ["Si", 0.5, 0.3333, 0.4452], ["Si", 0.6667, 0.6667, 0.4452], ["Si", 0.8333, 0.0, 0.4452], ["Si", 0.6667, 0.1667, 0.4452], ["Si", 0.8333, 0.5, 0.4452], ["Si", 0.0, 0.8333, 0.4452], ["Si", 0.0, 0.3333, 0.4452], ["C", 1.0, 0.5, 0.4312], ["C", 0.1667, 0.8333, 0.4312], ["C", 0.0, 0.0, 0.4312], ["C", 0.1667, 0.3333, 0.4312], ["C", 0.3333, 0.6667, 0.4312], ["C", 0.3333, 0.1667, 0.4312], ["C", 0.5, 0.5, 0.4312], ["C", 0.6667, 0.8333, 0.4312], ["C", 0.5, 1.0, 0.4312], ["C", 0.6667, 0.3333, 0.4312], ["C", 0.8333, 0.6667, 0.4312], ["C", 0.8333, 0.1667, 0.4312], ["Si", 1.0, 0.5, 0.3887], ["Si", 0.1667, 0.8333, 0.3887], ["Si", 0.0, 0.0, 0.3887], ["Si", 0.1667, 0.3333, 0.3887], ["Si", 0.3333, 0.6667, 0.3887], ["Si", 0.3333, 0.1667, 0.3887], ["Si", 0.5, 0.5, 0.3887], ["Si", 0.6667, 0.8333, 0.3887], ["Si", 0.5, 1.0, 0.3887], ["Si", 0.6667, 0.3333, 0.3887], ["Si", 0.8333, 0.6667, 0.3887], ["Si", 0.8333, 0.1667, 0.3887], ["C", 0.1667, 0.6667, 0.3746], ["C", 0.3333, 0.0, 0.3746], ["C", 0.1667, 0.1667, 0.3746], ["C", 0.3333, 0.5, 0.3746], ["C", 0.5, 0.8333, 0.3746], ["C", 0.5, 0.3333, 0.3746], ["C", 0.6667, 0.6667, 0.3746], ["C", 0.8333, 0.0, 0.3746], ["C", 0.6667, 0.1667, 0.3746], ["C", 0.8333, 0.5, 0.3746], ["C", 0.0, 0.8333, 0.3746], ["C", 0.0, 0.3333, 0.3746], ["H", 0.1667, 0.6667, 0.3506], ["H", 0.3333, 0.0, 0.3506], ["H", 0.1667, 0.1667, 0.3506], ["H", 0.3333, 0.5, 0.3506], ["H", 0.5, 0.8333, 0.3506], ["H", 0.5, 0.3333, 0.3506], ["H", 0.6667, 0.6667, 0.3506], ["H", 0.8333, 0.0, 0.3506], ["H", 0.6667, 0.1667, 0.3506], ["H", 0.8333, 0.5, 0.3506], ["H", 0.0, 0.8333, 0.3506], ["H", 0.0, 0.3333, 0.3506], ["Si", 0.0042, 0.5068, 0.9988], ["Si", 0.1648, 0.8369, 0.9998], ["Si", 0.0041, 0.0062, 0.999], ["Si", 0.1707, 0.3391, 0.0011], ["Si", 0.3328, 0.6704, 0.0011], ["Si", 0.3371, 0.172, 0.9991], ["Si", 0.5011, 0.5027, 0.9992], ["Si", 0.6654, 0.8357, 0.0002], ["Si", 0.4968, 0.9998, 0.9989], ["Si", 0.6731, 0.3424, 0.9986], ["Si", 0.8328, 0.6724, 0.0018], ["Si", 0.8396, 0.1705, 0.9998], ["C", 0.1674, 0.6714, 0.0144], ["C", 0.3339, 0.0035, 0.0133], ["C", 0.1701, 0.1714, 0.014], ["C", 0.3357, 0.5046, 0.0143], ["C", 0.5002, 0.8373, 0.0141], ["C", 0.5042, 0.3374, 0.0131], ["C", 0.6653, 0.6696, 0.0146], ["C", 0.8348, 0.0019, 0.0136], ["C", 0.6673, 0.1693, 0.0119], ["C", 0.8367, 0.5056, 0.0139], ["C", 0.0006, 0.8386, 0.0142], ["C", 0.003, 0.3387, 0.0138], ["Si", 0.1664, 0.6672, 0.0565], ["Si", 0.3336, 0.0006, 0.0561], ["Si", 0.1672, 0.1673, 0.0563], ["Si", 0.3338, 0.5007, 0.0566], ["Si", 0.5001, 0.8343, 0.0565], ["Si", 0.5009, 0.334, 0.056], ["Si", 0.6661, 0.667, 0.0567], ["Si", 0.8337, 0.0002, 0.0562], ["Si", 0.6663, 0.167, 0.0556], ["Si", 0.8338, 0.5006, 0.0563], ["Si", 0.0002, 0.8344, 0.0565], ["Si", 0.0006, 0.3344, 0.0563], ["C", 0.1667, 0.5, 0.0705], ["C", 0.3333, 0.8333, 0.0705], ["C", 0.1667, 1.0, 0.0705], ["C", 0.3333, 0.3333, 0.0705], ["C", 0.5, 0.6667, 0.0705], ["C", 0.5, 0.1667, 0.0705], ["C", 0.6667, 0.5, 0.0705], ["C", 0.8333, 0.8333, 0.0705], ["C", 0.6667, 1.0, 0.0705], ["C", 0.8333, 0.3333, 0.0705], ["C", 0.0, 0.6667, 0.0705], ["C", 0.0, 0.1667, 0.0705], ["Si", 0.1667, 0.5, 0.1129], ["Si", 0.3333, 0.8333, 0.1129], ["Si", 0.1667, 1.0, 0.1129], ["Si", 0.3333, 0.3333, 0.1129], ["Si", 0.5, 0.6667, 0.1129], ["Si", 0.5, 0.1667, 0.1129], ["Si", 0.6667, 0.5, 0.1129], ["Si", 0.8333, 0.8333, 0.1129], ["Si", 0.6667, 1.0, 0.1129], ["Si", 0.8333, 0.3333, 0.1129], ["Si", 0.0, 0.6667, 0.1129], ["Si", 0.0, 0.1667, 0.1129], ["C", 0.1667, 0.6667, 0.1271], ["C", 0.3333, 0.0, 0.1271], ["C", 0.1667, 0.1667, 0.1271], ["C", 0.3333, 0.5, 0.1271], ["C", 0.5, 0.8333, 0.1271], ["C", 0.5, 0.3333, 0.1271], ["C", 0.6667, 0.6667, 0.1271], ["C", 0.8333, 0.0, 0.1271], ["C", 0.6667, 0.1667, 0.1271], ["C", 0.8333, 0.5, 0.1271], ["C", 0.0, 0.8333, 0.1271], ["C", 0.0, 0.3333, 0.1271], ["Si", 0.1667, 0.6667, 0.1694], ["Si", 0.3333, 0.0, 0.1694], ["Si", 0.1667, 0.1667, 0.1694], ["Si", 0.3333, 0.5, 0.1694], ["Si", 0.5, 0.8333, 0.1694], ["Si", 0.5, 0.3333, 0.1694], ["Si", 0.6667, 0.6667, 0.1694], ["Si", 0.8333, 0.0, 0.1694], ["Si", 0.6667, 0.1667, 0.1694], ["Si", 0.8333, 0.5, 0.1694], ["Si", 0.0, 0.8333, 0.1694], ["Si", 0.0, 0.3333, 0.1694], ["C", 1.0, 0.5, 0.1834], ["C", 0.1667, 0.8333, 0.1834], ["C", 0.0, 0.0, 0.1834], ["C", 0.1667, 0.3333, 0.1834], ["C", 0.3333, 0.6667, 0.1834], ["C", 0.3333, 0.1667, 0.1834], ["C", 0.5, 0.5, 0.1834], ["C", 0.6667, 0.8333, 0.1834], ["C", 0.5, 1.0, 0.1834], ["C", 0.6667, 0.3333, 0.1834], ["C", 0.8333, 0.6667, 0.1834], ["C", 0.8333, 0.1667, 0.1834], ["Si", 1.0, 0.5, 0.2259], ["Si", 0.1667, 0.8333, 0.2259], ["Si", 0.0, 0.0, 0.2259], ["Si", 0.1667, 0.3333, 0.2259], ["Si", 0.3333, 0.6667, 0.2259], ["Si", 0.3333, 0.1667, 0.2259], ["Si", 0.5, 0.5, 0.2259], ["Si", 0.6667, 0.8333, 0.2259], ["Si", 0.5, 1.0, 0.2259], ["Si", 0.6667, 0.3333, 0.2259], ["Si", 0.8333, 0.6667, 0.2259], ["Si", 0.8333, 0.1667, 0.2259], ["C", 0.1667, 0.6667, 0.24], ["C", 0.3333, 0.0, 0.24], ["C", 0.1667, 0.1667, 0.24], ["C", 0.3333, 0.5, 0.24], ["C", 0.5, 0.8333, 0.24], ["C", 0.5, 0.3333, 0.24], ["C", 0.6667, 0.6667, 0.24], ["C", 0.8333, 0.0, 0.24], ["C", 0.6667, 0.1667, 0.24], ["C", 0.8333, 0.5, 0.24], ["C", 0.0, 0.8333, 0.24], ["C", 0.0, 0.3333, 0.24], ["H", 0.1667, 0.6667, 0.264], ["H", 0.3333, 0.0, 0.264], ["H", 0.1667, 0.1667, 0.264], ["H", 0.3333, 0.5, 0.264], ["H", 0.5, 0.8333, 0.264], ["H", 0.5, 0.3333, 0.264], ["H", 0.6667, 0.6667, 0.264], ["H", 0.8333, 0.0, 0.264], ["H", 0.6667, 0.1667, 0.264], ["H", 0.8333, 0.5, 0.264], ["H", 0.0, 0.8333, 0.264], ["H", 0.0, 0.3333, 0.264], ["O", 0.508, 0.6845, 0.8232], ["O", 0.2973, 0.8426, 0.7685], ["Lu", 0.7482, 0.6594, 0.8739], ["Zr", 0.6817, 0.151, 0.6824], ["O", 0.8724, 0.1515, 0.7115], ["Lu", 0.3835, 0.2527, 0.8578], ["O", 0.1804, 0.3445, 0.9634], ["O", 0.0088, 0.763, 0.7864], ["O", 0.4192, 0.1232, 0.7591], ["O", 0.2287, 0.838, 0.8898], ["O", 0.7959, 0.2366, 0.8383], ["Zr", 0.5149, 0.9945, 0.7524], ["O", 0.2824, 0.7066, 0.7095], ["N", 0.0021, 0.0414, 0.6535], ["Zr", 0.9432, 0.9163, 0.8141], ["O", 0.6944, 0.3543, 0.9613], ["O", 0.7387, 0.3185, 0.7114], ["O", 0.6701, 0.3244, 0.6526], ["O", 0.0503, 0.4573, 0.7105], ["O", 0.524, 0.4877, 0.8611], ["Zr", 0.5526, 0.5227, 0.8124], ["Lu", 0.6817, 0.1668, 0.9412], ["O", 0.6552, 0.7401, 0.9039], ["Lu", 0.595, 0.345, 0.7526], ["Lu", 0.4838, 0.6473, 0.9349], ["O", 0.5514, 0.5244, 0.7658], ["N", 0.5646, 0.974, 0.7089], ["O", 0.2852, 0.5551, 0.7734], ["Lu", 0.8333, 0.8443, 0.9361], ["O", 0.6413, 0.8253, 0.6523], ["Zr", 0.1727, 0.1719, 0.9377], ["O", 0.7733, 0.6905, 0.8221], ["O", 0.5125, 0.5073, 0.6504], ["O", 0.8474, 0.1724, 0.9633], ["O", 0.8252, 0.6623, 0.6503], ["Zr", 0.2575, 0.9883, 0.791], ["Zr", 0.6129, 0.6987, 0.7412], ["O", 0.9927, 0.4922, 0.6498], ["O", 0.7655, 0.7039, 0.7126], ["O", 0.2267, 0.1224, 0.894], ["Zr", 0.1221, 0.6394, 0.6798], ["O", 0.0655, 0.2469, 0.9093], ["Lu", 0.1172, 0.6218, 0.8708], ["Lu", 0.3469, 0.5455, 0.8585], ["O", 0.5304, 0.3796, 0.7081], ["N", 0.453, 0.6039, 0.7084], ["Zr", 0.8716, 0.5585, 0.9342], ["O", 0.5179, 0.0055, 0.652], ["Lu", 0.9939, 0.0793, 0.7455], ["Zr", 0.8752, 0.5514, 0.804], ["Zr", 0.8965, 0.3476, 0.7459], ["O", 0.1055, 0.3904, 0.8537], ["Zr", 0.2467, 0.5065, 0.7299], ["Zr", 0.1087, 0.4383, 0.9301], ["Lu", 0.9369, 0.1695, 0.8657], ["O", 0.6976, 0.1948, 0.7662], ["Zr", 0.9403, 0.7524, 0.743], ["N", 0.94, 0.7501, 0.9062], ["Lu", 0.9746, 0.8516, 0.6758], ["O", 0.768, 0.1807, 0.8979], ["O", 0.1144, 0.0477, 0.7802], ["O", 0.714, 0.4641, 0.9019], ["O", 0.1622, 0.8372, 0.9633], ["O", 0.1874, 0.3597, 0.6504], ["O", 0.1977, 0.298, 0.7079], ["O", 0.6551, 0.8253, 0.9632], ["O", 0.3393, 0.1989, 0.6528], ["O", 0.8345, 0.859, 0.7634], ["O", 0.9778, 0.6703, 0.7019], ["Lu", 0.7396, 0.5019, 0.686], ["O", 0.2532, 0.6626, 0.8334], ["O", 0.1434, 0.8193, 0.6528], ["O", 0.566, 0.2288, 0.8619], ["O", 0.3152, 0.6805, 0.6507], ["O", 0.9654, 0.4687, 0.9029], ["O", 0.9132, 0.9324, 0.8622], ["O", 0.3332, 0.6749, 0.964], ["O", 0.8254, 0.677, 0.9645], ["O", 0.498, 0.5046, 0.963], ["O", 0.5473, 0.8217, 0.7629], ["O", 0.8334, 0.5229, 0.7526], ["O", 0.1214, 0.9188, 0.8336], ["Zr", 0.6067, 0.1842, 0.8177], ["Zr", 0.775, 0.3479, 0.875], ["N", 0.0118, 0.5158, 0.9603], ["O", 0.4893, 0.9901, 0.9606], ["O", 0.0555, 0.2979, 0.7574], ["O", 0.9721, 0.4421, 0.7891], ["Zr", 0.0945, 0.9166, 0.8796], ["Lu", 0.2978, 0.8191, 0.9347], ["Lu", 0.114, 0.3546, 0.8049], ["O", 0.5028, 0.9746, 0.8046], ["O", 0.8387, 0.1828, 0.6506], ["O", 0.3346, 0.1775, 0.9624], ["N", 0.0125, 0.0164, 0.9603], ["Zr", 0.4793, 0.7875, 0.6827], ["O", 0.3853, 0.1411, 0.8196], ["O", 0.906, 0.5488, 0.8496], ["O", 0.0464, 0.9443, 0.7193], ["Zr", 0.0183, 0.2098, 0.6767], ["Zr", 0.3797, 0.3651, 0.6807], ["Zr", 0.3874, 0.746, 0.7983], ["N", 0.6553, 0.3953, 0.8037], ["N", 0.282, 0.5961, 0.9048], ["O", 0.9721, 0.1209, 0.8181], ["O", 0.3275, 0.381, 0.8225]]}, "structure_after_r2scan": {"lattice_angstrom": [[9.228, 5.328, 0.0], [-9.228, 5.328, 0.0], [0.0, 0.0, 44.589]], "sites_fractional": [["Si", 0.9944, 0.4954, 0.6135], ["Si", 0.163, 0.8302, 0.6157], ["Si", 0.9997, 0.0071, 0.6158], ["Si", 0.1703, 0.3375, 0.6137], ["Si", 0.3296, 0.6672, 0.6136], ["Si", 0.3331, 0.1697, 0.616], ["Si", 0.5021, 0.501, 0.6139], ["Si", 0.6617, 0.8308, 0.6158], ["Si", 0.4999, 0.9994, 0.6151], ["Si", 0.6646, 0.329, 0.6153], ["Si", 0.8291, 0.6634, 0.6142], ["Si", 0.8323, 0.1664, 0.6133], ["C", 0.1623, 0.6649, 0.6004], ["C", 0.3311, 0.9994, 0.6026], ["C", 0.1676, 0.169, 0.6005], ["C", 0.3352, 0.5032, 0.6003], ["C", 0.4973, 0.8327, 0.6005], ["C", 0.5002, 0.3326, 0.6007], ["C", 0.6662, 0.6679, 0.6004], ["C", 0.8297, 0.9982, 0.6011], ["C", 0.6656, 0.1653, 0.6003], ["C", 0.8296, 0.4973, 0.6003], ["C", 0.9984, 0.8351, 0.6021], ["C", 0.0001, 0.3322, 0.6001], ["Si", 0.1658, 0.6666, 0.5581], ["Si", 0.3327, 0.9998, 0.559], ["Si", 0.1669, 0.1669, 0.5584], ["Si", 0.3338, 0.5005, 0.558], ["Si", 0.4997, 0.8333, 0.5582], ["Si", 0.5001, 0.333, 0.5584], ["Si", 0.6666, 0.6671, 0.5582], ["Si", 0.8324, 0.9992, 0.5585], ["Si", 0.6663, 0.1663, 0.5581], ["Si", 0.8321, 0.4992, 0.5581], ["Si", 0.9998, 0.834, 0.5588], ["Si", 0.0, 0.3329, 0.5579], ["C", 0.1667, 0.5, 0.5441], ["C", 0.3333, 0.8333, 0.5441], ["C", 0.1667, 1.0, 0.5441], ["C", 0.3333, 0.3333, 0.5441], ["C", 0.5, 0.6667, 0.5441], ["C", 0.5, 0.1667, 0.5441], ["C", 0.6667, 0.5, 0.5441], ["C", 0.8333, 0.8333, 0.5441], ["C", 0.6667, 1.0, 0.5441], ["C", 0.8333, 0.3333, 0.5441], ["C", 0.0, 0.6667, 0.5441], ["C", 0.0, 0.1667, 0.5441], ["Si", 0.1667, 0.5, 0.5017], ["Si", 0.3333, 0.8333, 0.5017], ["Si", 0.1667, 1.0, 0.5017], ["Si", 0.3333, 0.3333, 0.5017], ["Si", 0.5, 0.6667, 0.5017], ["Si", 0.5, 0.1667, 0.5017], ["Si", 0.6667, 0.5, 0.5017], ["Si", 0.8333, 0.8333, 0.5017], ["Si", 0.6667, 1.0, 0.5017], ["Si", 0.8333, 0.3333, 0.5017], ["Si", 0.0, 0.6667, 0.5017], ["Si", 0.0, 0.1667, 0.5017], ["C", 0.1667, 0.6667, 0.4875], ["C", 0.3333, 0.0, 0.4875], ["C", 0.1667, 0.1667, 0.4875], ["C", 0.3333, 0.5, 0.4875], ["C", 0.5, 0.8333, 0.4875], ["C", 0.5, 0.3333, 0.4875], ["C", 0.6667, 0.6667, 0.4875], ["C", 0.8333, 0.0, 0.4875], ["C", 0.6667, 0.1667, 0.4875], ["C", 0.8333, 0.5, 0.4875], ["C", 0.0, 0.8333, 0.4875], ["C", 0.0, 0.3333, 0.4875], ["Si", 0.1667, 0.6667, 0.4452], ["Si", 0.3333, 0.0, 0.4452], ["Si", 0.1667, 0.1667, 0.4452], ["Si", 0.3333, 0.5, 0.4452], ["Si", 0.5, 0.8333, 0.4452], ["Si", 0.5, 0.3333, 0.4452], ["Si", 0.6667, 0.6667, 0.4452], ["Si", 0.8333, 0.0, 0.4452], ["Si", 0.6667, 0.1667, 0.4452], ["Si", 0.8333, 0.5, 0.4452], ["Si", 0.0, 0.8333, 0.4452], ["Si", 0.0, 0.3333, 0.4452], ["C", 1.0, 0.5, 0.4312], ["C", 0.1667, 0.8333, 0.4312], ["C", 0.0, 0.0, 0.4312], ["C", 0.1667, 0.3333, 0.4312], ["C", 0.3333, 0.6667, 0.4312], ["C", 0.3333, 0.1667, 0.4312], ["C", 0.5, 0.5, 0.4312], ["C", 0.6667, 0.8333, 0.4312], ["C", 0.5, 1.0, 0.4312], ["C", 0.6667, 0.3333, 0.4312], ["C", 0.8333, 0.6667, 0.4312], ["C", 0.8333, 0.1667, 0.4312], ["Si", 1.0, 0.5, 0.3887], ["Si", 0.1667, 0.8333, 0.3887], ["Si", 0.0, 0.0, 0.3887], ["Si", 0.1667, 0.3333, 0.3887], ["Si", 0.3333, 0.6667, 0.3887], ["Si", 0.3333, 0.1667, 0.3887], ["Si", 0.5, 0.5, 0.3887], ["Si", 0.6667, 0.8333, 0.3887], ["Si", 0.5, 1.0, 0.3887], ["Si", 0.6667, 0.3333, 0.3887], ["Si", 0.8333, 0.6667, 0.3887], ["Si", 0.8333, 0.1667, 0.3887], ["C", 0.1667, 0.6667, 0.3746], ["C", 0.3333, 0.0, 0.3746], ["C", 0.1667, 0.1667, 0.3746], ["C", 0.3333, 0.5, 0.3746], ["C", 0.5, 0.8333, 0.3746], ["C", 0.5, 0.3333, 0.3746], ["C", 0.6667, 0.6667, 0.3746], ["C", 0.8333, 0.0, 0.3746], ["C", 0.6667, 0.1667, 0.3746], ["C", 0.8333, 0.5, 0.3746], ["C", 0.0, 0.8333, 0.3746], ["C", 0.0, 0.3333, 0.3746], ["H", 0.1667, 0.6667, 0.3506], ["H", 0.3333, 0.0, 0.3506], ["H", 0.1667, 0.1667, 0.3506], ["H", 0.3333, 0.5, 0.3506], ["H", 0.5, 0.8333, 0.3506], ["H", 0.5, 0.3333, 0.3506], ["H", 0.6667, 0.6667, 0.3506], ["H", 0.8333, 0.0, 0.3506], ["H", 0.6667, 0.1667, 0.3506], ["H", 0.8333, 0.5, 0.3506], ["H", 0.0, 0.8333, 0.3506], ["H", 0.0, 0.3333, 0.3506], ["Si", 0.005, 0.5023, 0.9985], ["Si", 0.1646, 0.8329, 0.0003], ["Si", 0.0022, 0.9999, 0.999], ["Si", 0.1699, 0.3333, 0.0008], ["Si", 0.3336, 0.6662, 0.0014], ["Si", 0.3367, 0.1672, 0.9995], ["Si", 0.5009, 0.4972, 0.9996], ["Si", 0.6645, 0.8304, 1.0], ["Si", 0.4957, 0.9948, 0.9991], ["Si", 0.672, 0.3368, 0.999], ["Si", 0.8324, 0.6665, 0.0018], ["Si", 0.8378, 0.1662, 0.9996], ["C", 0.1678, 0.6675, 0.0143], ["C", 0.3335, 0.9995, 0.0137], ["C", 0.169, 0.1665, 0.014], ["C", 0.3349, 0.4997, 0.0143], ["C", 0.5005, 0.8334, 0.0142], ["C", 0.5036, 0.3327, 0.0135], ["C", 0.6655, 0.6653, 0.0145], ["C", 0.8337, 0.9981, 0.0134], ["C", 0.6663, 0.1648, 0.0122], ["C", 0.8367, 0.5009, 0.0138], ["C", 0.9996, 0.8334, 0.0143], ["C", 0.0025, 0.334, 0.0136], ["Si", 0.1663, 0.6665, 0.0564], ["Si", 0.3336, 0.9999, 0.0562], ["Si", 0.1668, 0.1663, 0.0563], ["Si", 0.3335, 0.4998, 0.0565], ["Si", 0.5002, 0.8337, 0.0565], ["Si", 0.5008, 0.3332, 0.0561], ["Si", 0.6661, 0.6663, 0.0566], ["Si", 0.8335, 0.9994, 0.056], ["Si", 0.666, 0.166, 0.0557], ["Si", 0.834, 0.5, 0.0563], ["Si", 0.9999, 0.8336, 0.0565], ["Si", 0.0005, 0.3337, 0.0562], ["C", 0.1667, 0.5, 0.0705], ["C", 0.3333, 0.8333, 0.0705], ["C", 0.1667, 1.0, 0.0705], ["C", 0.3333, 0.3333, 0.0705], ["C", 0.5, 0.6667, 0.0705], ["C", 0.5, 0.1667, 0.0705], ["C", 0.6667, 0.5, 0.0705], ["C", 0.8333, 0.8333, 0.0705], ["C", 0.6667, 1.0, 0.0705], ["C", 0.8333, 0.3333, 0.0705], ["C", 0.0, 0.6667, 0.0705], ["C", 0.0, 0.1667, 0.0705], ["Si", 0.1667, 0.5, 0.1129], ["Si", 0.3333, 0.8333, 0.1129], ["Si", 0.1667, 1.0, 0.1129], ["Si", 0.3333, 0.3333, 0.1129], ["Si", 0.5, 0.6667, 0.1129], ["Si", 0.5, 0.1667, 0.1129], ["Si", 0.6667, 0.5, 0.1129], ["Si", 0.8333, 0.8333, 0.1129], ["Si", 0.6667, 1.0, 0.1129], ["Si", 0.8333, 0.3333, 0.1129], ["Si", 0.0, 0.6667, 0.1129], ["Si", 0.0, 0.1667, 0.1129], ["C", 0.1667, 0.6667, 0.1271], ["C", 0.3333, 0.0, 0.1271], ["C", 0.1667, 0.1667, 0.1271], ["C", 0.3333, 0.5, 0.1271], ["C", 0.5, 0.8333, 0.1271], ["C", 0.5, 0.3333, 0.1271], ["C", 0.6667, 0.6667, 0.1271], ["C", 0.8333, 0.0, 0.1271], ["C", 0.6667, 0.1667, 0.1271], ["C", 0.8333, 0.5, 0.1271], ["C", 0.0, 0.8333, 0.1271], ["C", 0.0, 0.3333, 0.1271], ["Si", 0.1667, 0.6667, 0.1694], ["Si", 0.3333, 0.0, 0.1694], ["Si", 0.1667, 0.1667, 0.1694], ["Si", 0.3333, 0.5, 0.1694], ["Si", 0.5, 0.8333, 0.1694], ["Si", 0.5, 0.3333, 0.1694], ["Si", 0.6667, 0.6667, 0.1694], ["Si", 0.8333, 0.0, 0.1694], ["Si", 0.6667, 0.1667, 0.1694], ["Si", 0.8333, 0.5, 0.1694], ["Si", 0.0, 0.8333, 0.1694], ["Si", 0.0, 0.3333, 0.1694], ["C", 1.0, 0.5, 0.1834], ["C", 0.1667, 0.8333, 0.1834], ["C", 0.0, 0.0, 0.1834], ["C", 0.1667, 0.3333, 0.1834], ["C", 0.3333, 0.6667, 0.1834], ["C", 0.3333, 0.1667, 0.1834], ["C", 0.5, 0.5, 0.1834], ["C", 0.6667, 0.8333, 0.1834], ["C", 0.5, 1.0, 0.1834], ["C", 0.6667, 0.3333, 0.1834], ["C", 0.8333, 0.6667, 0.1834], ["C", 0.8333, 0.1667, 0.1834], ["Si", 1.0, 0.5, 0.2259], ["Si", 0.1667, 0.8333, 0.2259], ["Si", 0.0, 0.0, 0.2259], ["Si", 0.1667, 0.3333, 0.2259], ["Si", 0.3333, 0.6667, 0.2259], ["Si", 0.3333, 0.1667, 0.2259], ["Si", 0.5, 0.5, 0.2259], ["Si", 0.6667, 0.8333, 0.2259], ["Si", 0.5, 1.0, 0.2259], ["Si", 0.6667, 0.3333, 0.2259], ["Si", 0.8333, 0.6667, 0.2259], ["Si", 0.8333, 0.1667, 0.2259], ["C", 0.1667, 0.6667, 0.24], ["C", 0.3333, 0.0, 0.24], ["C", 0.1667, 0.1667, 0.24], ["C", 0.3333, 0.5, 0.24], ["C", 0.5, 0.8333, 0.24], ["C", 0.5, 0.3333, 0.24], ["C", 0.6667, 0.6667, 0.24], ["C", 0.8333, 0.0, 0.24], ["C", 0.6667, 0.1667, 0.24], ["C", 0.8333, 0.5, 0.24], ["C", 0.0, 0.8333, 0.24], ["C", 0.0, 0.3333, 0.24], ["H", 0.1667, 0.6667, 0.264], ["H", 0.3333, 0.0, 0.264], ["H", 0.1667, 0.1667, 0.264], ["H", 0.3333, 0.5, 0.264], ["H", 0.5, 0.8333, 0.264], ["H", 0.5, 0.3333, 0.264], ["H", 0.6667, 0.6667, 0.264], ["H", 0.8333, 0.0, 0.264], ["H", 0.6667, 0.1667, 0.264], ["H", 0.8333, 0.5, 0.264], ["H", 0.0, 0.8333, 0.264], ["H", 0.0, 0.3333, 0.264], ["O", 0.5037, 0.6513, 0.8238], ["O", 0.2953, 0.8137, 0.7699], ["Lu", 0.7373, 0.6333, 0.8744], ["Zr", 0.6743, 0.1305, 0.6815], ["O", 0.8717, 0.1325, 0.7123], ["Lu", 0.3791, 0.22, 0.8579], ["O", 0.1778, 0.3322, 0.9632], ["O", 0.0055, 0.7356, 0.7863], ["O", 0.4147, 0.0937, 0.76], ["O", 0.223, 0.8169, 0.8904], ["O", 0.7911, 0.2068, 0.8384], ["Zr", 0.5108, 0.965, 0.7525], ["O", 0.2818, 0.6854, 0.7099], ["N", 0.0019, 0.0292, 0.6542], ["Zr", 0.934, 0.8868, 0.814], ["O", 0.6934, 0.3462, 0.9618], ["O", 0.7343, 0.2959, 0.7111], ["O", 0.6678, 0.3155, 0.6521], ["O", 0.0475, 0.438, 0.7105], ["O", 0.5163, 0.4554, 0.862], ["Zr", 0.5455, 0.4888, 0.8126], ["Lu", 0.6746, 0.1575, 0.9402], ["O", 0.6487, 0.7192, 0.9042], ["Lu", 0.5895, 0.3151, 0.7517], ["Lu", 0.4776, 0.6313, 0.9353], ["O", 0.5413, 0.4904, 0.7662], ["N", 0.562, 0.9522, 0.7086], ["O", 0.2814, 0.5264, 0.7743], ["Lu", 0.8298, 0.8298, 0.9361], ["O", 0.6418, 0.8211, 0.6524], ["Zr", 0.1713, 0.1561, 0.938], ["O", 0.7666, 0.6585, 0.8229], ["O", 0.5066, 0.5011, 0.6505], ["O", 0.8425, 0.1695, 0.963], ["O", 0.8238, 0.6547, 0.6509], ["Zr", 0.2479, 0.9566, 0.7911], ["Zr", 0.6063, 0.6655, 0.7416], ["O", 0.9856, 0.4846, 0.6502], ["O", 0.7623, 0.6796, 0.7133], ["O", 0.2237, 0.0983, 0.8946], ["Zr", 0.1255, 0.626, 0.6795], ["O", 0.0595, 0.2228, 0.9091], ["Lu", 0.117, 0.6038, 0.8708], ["Lu", 0.3379, 0.5122, 0.8588], ["O", 0.5326, 0.3635, 0.7076], ["N", 0.4486, 0.5793, 0.7089], ["Zr", 0.8655, 0.5406, 0.9346], ["O", 0.5139, 0.0008, 0.6517], ["Lu", 0.9803, 0.0485, 0.7469], ["Zr", 0.8712, 0.5224, 0.8033], ["Zr", 0.8919, 0.3193, 0.745], ["O", 0.1005, 0.3603, 0.8529], ["Zr", 0.242, 0.4837, 0.7305], ["Zr", 0.0969, 0.4134, 0.9294], ["Lu", 0.9298, 0.1413, 0.865], ["O", 0.6936, 0.1667, 0.7653], ["Zr", 0.9366, 0.7273, 0.743], ["N", 0.9315, 0.7293, 0.9062], ["Lu", 0.9799, 0.8406, 0.676], ["O", 0.7684, 0.1619, 0.898], ["O", 0.1075, 0.0189, 0.7807], ["O", 0.71, 0.4382, 0.9018], ["O", 0.1618, 0.8333, 0.9638], ["O", 0.1804, 0.3497, 0.6507], ["O", 0.1997, 0.2846, 0.7076], ["O", 0.6534, 0.8159, 0.9629], ["O", 0.3374, 0.1885, 0.6526], ["O", 0.8278, 0.8279, 0.765], ["O", 0.9815, 0.6557, 0.7021], ["Lu", 0.7458, 0.4865, 0.6858], ["O", 0.2563, 0.6407, 0.8345], ["O", 0.1463, 0.81, 0.6532], ["O", 0.5639, 0.2013, 0.8622], ["O", 0.316, 0.6712, 0.6509], ["O", 0.9606, 0.4505, 0.9028], ["O", 0.9074, 0.9119, 0.8623], ["O", 0.3371, 0.6702, 0.9644], ["O", 0.8258, 0.6664, 0.9646], ["O", 0.4981, 0.4937, 0.9634], ["O", 0.544, 0.7922, 0.7623], ["O", 0.8278, 0.4974, 0.7527], ["O", 0.11, 0.8867, 0.8341], ["Zr", 0.6028, 0.153, 0.8175], ["Zr", 0.7744, 0.3265, 0.874], ["N", 0.0139, 0.5084, 0.9598], ["O", 0.4856, 0.9827, 0.9608], ["O", 0.0536, 0.2721, 0.7569], ["O", 0.9658, 0.4118, 0.7886], ["Zr", 0.0877, 0.8936, 0.8799], ["Lu", 0.2902, 0.8032, 0.936], ["Lu", 0.1105, 0.3251, 0.8043], ["O", 0.513, 0.9446, 0.8046], ["O", 0.8396, 0.1736, 0.6511], ["O", 0.335, 0.17, 0.9629], ["N", 0.0081, 0.0046, 0.9602], ["Zr", 0.4794, 0.7639, 0.6833], ["O", 0.3802, 0.1004, 0.8208], ["O", 0.9064, 0.5216, 0.8486], ["O", 0.0411, 0.9235, 0.7204], ["Zr", 0.0177, 0.1967, 0.6773], ["Zr", 0.3823, 0.3537, 0.6807], ["Zr", 0.389, 0.7193, 0.7991], ["N", 0.6496, 0.3644, 0.8038], ["N", 0.2742, 0.5686, 0.9048], ["O", 0.9618, 0.091, 0.8164], ["O", 0.3224, 0.3451, 0.8228]]}, "definitions": "The barrier for holes is the channel's valence edge less the insulator's, and that for electrons is the insulator's conduction edge less the channel's. By our own rule, the glass's valence edge passes over one filled level for every 20 anions, which in oxides usually puts it 0.2 to 0.7 eV under the highest, and with nitrogen can put it further. Its conduction edge passes over up to as many empty levels that are spread over fewer than ten atoms.", "run_times": ["r²SCAN and HSE06 on the channel's crystal (8 atoms): 8 s on 16 vCPUs (Intel Xeon).", "melt, quench and vibrations of the glass with PET-MAD, 6 runs (95 atoms): 1,114 to 2,303 s each on 4 vCPUs (AMD EPYC, Intel Xeon).", "r²SCAN relaxation of the glass in the DFT code, 6 runs (95 atoms): 210 to 683 s each on 16 vCPUs (Intel Xeon).", "levels of the glass in the DFT code, once with HSE06 and twice with dielectric-dependent PBE0, 6 runs (95 atoms): 514 to 1,696 s each on 16 vCPUs (Intel Xeon).", "melt and quench of the insulator on the channel with PET-MAD, 10 runs (274 atoms): 1,261 to 1,899 s each on 16 vCPUs (AMD EPYC).", "r²SCAN relaxation of the stack in the DFT code, 10 runs (370 atoms): 257 to 651 s each on 16 vCPUs (Intel Xeon)."]}